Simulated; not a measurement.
{"formula": "KAsS3", "space_group": "P2_1", "property": "Bader charges", "method": {"name": "r²SCAN+rVV10, with Bader's analysis of the density", "program": "our DFT code", "known_error": "In our tests on over 100 crystals, our DFT code's and VASP's mean charges of an element differed by 0.01 e in the median, and by about 0.3 e at most, in perchlorates, where our DFT code's match a calculation with all the electrons."}, "notes": ["Sites are numbered by element in the order of the structure's list, and are given only where an element's atoms differ by 0.05 e or more.", "A Bader charge is not an oxidation state: in a salt it's usually smaller, and in an alloy it also counts how the atoms share the space.", "Our own script averages the atoms' charges, and gives any maximum of the density on a bond between two like atoms of a non-metal or metalloid to those atoms.", "The remaining notes are on the crystal's structure and ground state.", "The gap in r²SCAN+rVV10 is typically 20 to 30% too narrow, by our tests."], "values": {"mean_charges_e": {"K": 0.84, "As": 0.75, "S": -0.53}, "charges_of_unlike_sites_e": {"S1": -0.37, "S2": -0.34, "S3": -0.88}, "mean_basin_volumes_Å3": {"K": 22.0, "As": 22.5, "S": 28.5}}, "structure": {"cell": {"a": 4.606, "b": 7.442, "c": 7.674, "beta": 98.87}, "sites": [["K", "2a", 0.0523, 0, 0.1839], ["As", "2a", 0.2751, 1.0218, 0.7556], ["S", "2a", 0.0974, 0.3729, 0.4314], ["S", "2a", 0.4102, 0.5684, 0.4565], ["S", "2a", 0.4836, 0.8117, 0.9199]], "relaxed_in": "r²SCAN+rVV10", "starting_structure": "a calculated one from the Alexandria database"}, "ground_state": {"method": "r²SCAN+rVV10", "program": "our DFT code", "energy_above_hull_meV_per_atom": 0, "magnetic_order": "none"}, "run_times": {"this_property": ["Our DFT code, r²SCAN+rVV10 single point with Bader charges (10 atoms, 144 k-points): 36 s on 4 vCPUs (Intel Xeon)."]}}